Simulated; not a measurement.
{"material": "NbS on ZnO(000-1)", "family": "contacts to zinc oxide and gallium oxide", "design": {"semiconductor": "ZnO", "face": "(000-1)", "contact": "NbS"}, "name": "NbS on ZnO(000-1)", "semiconductor": "ZnO", "semiconductor_face": "(000-1)", "contact": "NbS", "contact_structure": "relaxed from COD 1539266", "contact_space_group": "P6_3/mmc", "spin": "none, so any magnetic order is left out", "terminating_element": null, "segregated_element": null, "method": "Periodic cells of alternating semiconductor and contact, each with two interfaces and its own orientation of the contact, which takes the strain. The learned potential PET-MAD chose each cell's endings and arrangement. Our DFT code then relaxed all but the semiconductor's middle in r²SCAN (PAW, 480 eV). A barrier joins r²SCAN's Fermi level to the bulk's HSE06 band edges through the electrostatic potential in that middle, with spin–orbit coupling in the valence edge. It is the named face's, and the interface energy is the mean of that face's and the opposite one's. The interface energy is against the bulk semiconductor and the strained contact, whose strain energy is the learned potential's, at the chemical potentials given, which are in the middle of any range that is left free, and against the pure element for any added atoms. That with no reservoir has each cell at the potentials that favour it least, of those that the two crystals allow. A relaxation has settled once its forces are under 0.12 eV/Å and the next step promises under 0.03 eV, or once they are under 0.35 eV/Å and two steps have gained under 0.03 eV.", "check_against_measurements": {"summary": "This method failed its comparison with measurements on such contacts. Against published electron barriers of 28 contacts on ZnO and β-Ga₂O₃, it was 0.57 eV off (root mean square), and 0.28 eV too low on average. The difference between two contacts was 0.75 eV off, which is worse than the 0.25 eV of predicting none, as it makes barriers vary with the metal far more than measured ones do. Compounds and interface energies are unchecked. That comparison came before the search was made to favour stoichiometric faces, and a rerun of most of its cases was still worse than predicting none. The calculated gaps of ZnO and β-Ga₂O₃ are only 2.50 and 4.19 eV, against a measured 3.35 (as quoted in Allen's thesis, University of Canterbury, 2008) and 4.88 (as quoted by Mock et al., Physical Review B 96, 245205, 2017), so hole barriers are probably too low. So these values are this method's, and aren't known to be a real contact's.", "properties": {}}, "notes": ["on this polar face the barrier is rough, as the potential's slope in the semiconductor's middle is followed in a straight line to the face", "every interface is clean and at 0 K; the search lets the outer 3 to 4 Å of each crystal mix, which for a reactive metal can take up most or all of the contact, as that may be only 11 Å thick", "the search is short and can miss the lowest arrangement, and the barriers have no image lowering or band bending", "the k-mesh is shifted to leave out the zone's centre, so states at a band's very edge aren't sampled; a negative barrier means that the Fermi level lies in the band, and its size is rough", "VASP supplied the band edges' small steps from the k-mesh to the true extrema, and the spin–orbit shift", "in choosing the cells, any more or less O than a stoichiometric face has was priced at whichever end of the semiconductor's range of chemical potentials favours it least", "the search could add or remove outer atoms, so the element that meets the contact needn't be the one that usually ends this face"], "caution": "Some of these results are doubtful; see the notes after them.", "electron_barrier_eV": 0.47, "hole_barrier_eV": 2.03, "hse06_band_gap_eV": 2.5, "interface_energy_J_per_m2": -0.01, "interface_energy_with_no_reservoir_J_per_m2": 0.81, "values_are": "means over the cells", "cells_without_a_result": 0, "barrier_standard_error_eV": 0.77, "barrier_standard_error_is": "from these cells' scatter", "chemical_potentials_against_the_elements_eV": {"Zn": -1.64, "O": -1.64, "Nb": -1.07, "S": -1.07}, "cells": [{"contact_face": "(0001)", "contact_strains_percent": [-1.8, -1.8], "area_angstrom2": 27.3, "formula": "Nb16O27S18Zn27", "electron_barrier_eV": -0.3, "hole_barrier_eV": 2.8, "interface_energy_J_per_m2": 0.06, "rough_electron_barrier_at_the_opposite_face_eV": -0.18, "k_mesh": [6, 6, 1], "largest_force_eV_per_angstrom": 0.065, "relaxation_settled": true, "thickest_mixed_layer_angstrom": 0.0, "contact_atoms": 34, "contact_atoms_over_3.6_angstrom_from_the_semiconductors": 27, "structure_from_the_learned_potential": {"lattice_angstrom": [[4.858, 2.805, 0.0], [-4.858, 2.805, 0.0], [-0.003, 1.837, 43.339]], "species": ["Nb", "Nb", "Nb", "S", "S", "S", "Zn", "Zn", "Zn", "O", "O", "O", "Zn", "Zn", "Zn", "O", "O", "O", "Zn", "Zn", "Zn", "O", "O", "O", "Zn", "Zn", "Zn", "O", "O", "O", "Zn", "Zn", "Zn", "O", "O", "O", "Zn", "Zn", "Zn", "O", "O", "O", "Zn", "Zn", "Zn", "O", "O", "O", "Zn", "Zn", "Zn", "O", "O", "O", "Zn", "Zn", "Zn", "O", "O", "O", "Nb", "S", "S", "S", "Nb", "Nb", "Nb", "S", "S", "S", "Nb", "Nb", "Nb", "S", "S", "S", "Nb", "Nb", "Nb", "S", "S", "S", "Nb", "Nb", "Nb", "S", "S", "S"], "cartesian_positions_angstrom": [[3.242, 1.889, -14.662], [1.626, 4.693, -14.662], [0.006, 1.885, -14.662], [-1.614, 2.822, -13.082], [0.005, 5.626, -13.081], [1.624, 2.822, -13.081], [-1.618, 2.814, -10.706], [4.86, 2.814, -10.706], [1.621, 2.814, -10.705], [1.622, 0.945, -10.111], [0.002, 3.75, -10.111], [-1.617, 0.945, -10.111], [1.621, 0.941, -8.1], [0.002, 3.746, -8.1], [-1.618, 0.941, -8.1], [1.621, 2.812, -7.52], [0.002, 0.007, -7.52], [-1.618, 2.812, -7.52], [-1.619, 2.807, -5.517], [0.0, 0.002, -5.517], [1.62, 2.807, -5.518], [1.62, 0.938, -4.919], [-1.619, 0.938, -4.919], [0.0, 3.743, -4.919], [1.619, 0.935, -2.929], [-1.619, 0.935, -2.929], [0.0, 3.74, -2.929], [-1.619, 2.805, -2.296], [0.0, 0.0, -2.296], [1.619, 2.805, -2.296], [-1.619, 2.805, -0.316], [0.0, 0.0, -0.316], [1.619, 2.805, -0.316], [1.619, 0.935, 0.316], [-1.619, 0.935, 0.316], [0.0, 3.74, 0.316], [1.619, 0.935, 2.296], [-1.619, 0.935, 2.296], [0.0, 3.74, 2.296], [-1.619, 2.805, 2.929], [0.0, 0.0, 2.929], [1.619, 2.805, 2.929], [-1.621, 2.797, 4.891], [0.003, -0.001, 4.891], [1.614, 2.804, 4.891], [1.623, 0.935, 5.546], [-1.62, 0.926, 5.546], [-0.006, 3.74, 5.546], [-0.028, 3.748, 7.5], [3.237, 3.703, 7.5], [-3.214, 3.748, 7.5], [-4.828, 2.817, 8.164], [1.586, 2.817, 8.164], [-1.621, 2.762, 8.165], [1.447, 2.894, 10.108], [-4.687, 2.893, 10.11], [-1.619, 2.595, 10.109], [-0.177, 3.832, 10.788], [3.239, 3.525, 10.79], [-3.062, 3.832, 10.789], [-1.621, 4.663, 12.206], [-1.62, 2.617, 13.36], [-4.71, 2.876, 13.372], [1.468, 2.874, 13.373], [-3.084, 3.807, 14.879], [3.238, 3.563, 14.881], [-0.154, 3.807, 14.882], [-1.621, 4.661, 16.748], [-0.001, 1.854, 16.673], [1.616, 4.661, 16.672], [3.238, 3.736, 18.4], [0.007, 3.722, 18.4], [-3.249, 3.721, 18.401], [1.618, 2.791, 20.101], [-1.62, 2.79, 20.101], [-0.001, 5.595, 20.101], [3.239, 3.726, 21.795], [-0.0, 3.727, 21.795], [-3.238, 3.727, 21.795], [-1.619, 4.66, 23.483], [0.001, 1.855, 23.482], [1.62, 4.66, 23.482], [3.239, 3.726, 25.206], [0.0, 3.726, 25.206], [-3.238, 3.726, 25.206], [1.62, 2.79, 26.861], [-1.619, 2.79, 26.861], [0.0, 5.595, 26.861]]}, "structure_relaxed_in_r2scan": {"lattice_angstrom": [[4.858, 2.805, 0.0], [-4.858, 2.805, 0.0], [-0.004, 1.857, 43.203]], "species": ["Nb", "Nb", "Nb", "S", "S", "S", "Zn", "Zn", "Zn", "O", "O", "O", "Zn", "Zn", "Zn", "O", "O", "O", "Zn", "Zn", "Zn", "O", "O", "O", "Zn", "Zn", "Zn", "O", "O", "O", "Zn", "Zn", "Zn", "O", "O", "O", "Zn", "Zn", "Zn", "O", "O", "O", "Zn", "Zn", "Zn", "O", "O", "O", "Zn", "Zn", "Zn", "O", "O", "O", "Zn", "Zn", "Zn", "O", "O", "O", "Nb", "S", "S", "S", "Nb", "Nb", "Nb", "S", "S", "S", "Nb", "Nb", "Nb", "S", "S", "S", "Nb", "Nb", "Nb", "S", "S", "S", "Nb", "Nb", "Nb", "S", "S", "S"], "cartesian_positions_angstrom": [[3.24, 1.91, -14.677], [1.55, 4.676, -14.682], [0.079, 1.871, -14.682], [-1.615, 2.811, -13.129], [-0.005, 5.633, -13.079], [1.631, 2.829, -13.078], [-1.617, 2.813, -10.76], [4.86, 2.815, -10.722], [1.623, 2.815, -10.721], [1.628, 0.941, -10.117], [-0.003, 3.746, -10.117], [-1.616, 0.951, -10.113], [1.624, 0.941, -8.12], [-0.001, 3.746, -8.12], [-1.617, 0.945, -8.118], [1.621, 2.812, -7.517], [0.002, 0.007, -7.517], [-1.617, 2.813, -7.51], [-1.618, 2.808, -5.521], [0.001, 0.003, -5.526], [1.62, 2.808, -5.526], [1.62, 0.939, -4.913], [-1.618, 0.937, -4.913], [0.002, 3.744, -4.913], [1.619, 0.935, -2.929], [-1.619, 0.935, -2.929], [0.0, 3.74, -2.929], [-1.619, 2.805, -2.296], [0.0, 0.0, -2.296], [1.619, 2.805, -2.296], [-1.619, 2.805, -0.316], [0.0, 0.0, -0.316], [1.619, 2.805, -0.316], [1.619, 0.935, 0.316], [-1.619, 0.935, 0.316], [0.0, 3.74, 0.316], [1.619, 0.935, 2.296], [-1.619, 0.935, 2.296], [0.0, 3.74, 2.296], [-1.619, 2.805, 2.929], [0.0, 0.0, 2.929], [1.619, 2.805, 2.929], [-1.619, 2.798, 4.9], [0.005, 0.001, 4.9], [1.614, 2.806, 4.9], [1.625, 0.937, 5.55], [-1.619, 0.926, 5.548], [-0.006, 3.742, 5.55], [-0.028, 3.754, 7.513], [3.239, 3.706, 7.51], [-3.211, 3.754, 7.513], [-4.826, 2.822, 8.171], [1.587, 2.822, 8.171], [-1.619, 2.765, 8.171], [1.449, 2.9, 10.122], [-4.688, 2.9, 10.122], [-1.619, 2.602, 10.12], [-0.179, 3.84, 10.775], [3.239, 3.528, 10.784], [-3.06, 3.84, 10.775], [-1.619, 4.665, 12.231], [-1.62, 2.633, 13.396], [-4.715, 2.87, 13.418], [1.476, 2.87, 13.419], [-3.081, 3.801, 14.964], [3.239, 3.594, 14.944], [-0.158, 3.802, 14.964], [-1.619, 4.662, 16.797], [0.002, 1.864, 16.691], [1.618, 4.669, 16.691], [3.238, 3.783, 18.402], [0.054, 3.713, 18.414], [-3.292, 3.713, 18.414], [1.624, 2.798, 20.09], [-1.62, 2.807, 20.088], [-0.005, 5.603, 20.09], [3.239, 3.706, 21.776], [-0.021, 3.748, 21.774], [-3.218, 3.748, 21.774], [-1.62, 4.67, 23.448], [0.002, 1.863, 23.439], [1.617, 4.668, 23.439], [3.239, 3.716, 25.126], [-0.022, 3.746, 25.125], [-3.217, 3.746, 25.125], [1.62, 2.798, 26.779], [-1.619, 2.805, 26.804], [-0.001, 5.603, 26.78]]}}, {"contact_face": "(0001)", "contact_strains_percent": [-1.8, -1.8], "area_angstrom2": 63.6, "formula": "Nb29O63S35Zn62", "electron_barrier_eV": 1.24, "hole_barrier_eV": 1.26, "interface_energy_J_per_m2": -0.08, "rough_electron_barrier_at_the_opposite_face_eV": -0.73, "k_mesh": [4, 4, 1], "largest_force_eV_per_angstrom": 0.072, "relaxation_settled": true, "thickest_mixed_layer_angstrom": 0.6, "contact_atoms": 64, "contact_atoms_over_3.6_angstrom_from_the_semiconductors": 49, "structure_from_the_learned_potential": {"lattice_angstrom": [[6.478, 5.61, 0.0], [-8.097, 2.805, 0.0], [0.222, 2.557, 39.976]], "species": ["Nb", "Nb", "Nb", "Nb", "Nb", "Nb", "Nb", "S", "S", "S", "S", "S", "S", "S", "Zn", "Zn", "Zn", "Zn", "Zn", "Zn", "Zn", "O", "O", "O", "O", "O", "O", "O", "Zn", "Zn", "Zn", "Zn", "Zn", "Zn", "Zn", "O", "O", "O", "O", "O", "O", "O", "Zn", "Zn", "Zn", "Zn", "Zn", "Zn", "Zn", "O", "O", "O", "O", "O", "O", "O", "Zn", "Zn", "Zn", "Zn", "Zn", "Zn", "Zn", "O", "O", "O", "O", "O", "O", "O", "Zn", "Zn", "Zn", "Zn", "Zn", "Zn", "Zn", "O", "O", "O", "O", "O", "O", "O", "Zn", "Zn", "Zn", "Zn", "Zn", "Zn", "Zn", "O", "O", "O", "O", "O", "O", "O", "Zn", "Zn", "Zn", "Zn", "Zn", "Zn", "Zn", "O", "O", "O", "O", "O", "O", "O", "Zn", "Zn", "Zn", "Zn", "Zn", "Zn", "Zn", "O", "O", "O", "O", "O", "O", "O", "Zn", "Zn", "Zn", "Zn", "Zn", "Zn", "Nb", "O", "O", "O", "O", "O", "O", "O", "S", "S", "S", "S", "S", "S", "S", "Nb", "Nb", "Nb", "Nb", "Nb", "Nb", "Nb", "S", "S", "S", "S", "S", "S", "S", "Nb", "Nb", "Nb", "Nb", "Nb", "Nb", "Nb", "S", "S", "S", "S", "S", "S", "S", "Nb", "Nb", "Nb", "Nb", "Nb", "Nb", "Nb", "S", "S", "S", "S", "S", "S", "S"], "cartesian_positions_angstrom": [[4.148, 4.593, -14.635], [-1.901, 2.13, -14.616], [1.631, 6.566, -14.627], [-4.406, 4.137, -14.636], [0.757, 0.137, -14.618], [-1.356, 5.35, -14.637], [1.161, 3.422, -14.615], [-1.099, 0.39, -13.045], [-3.235, 5.632, -13.086], [-0.202, 6.779, -13.01], [-3.758, 2.432, -13.002], [1.861, 1.686, -13.039], [-0.742, 3.601, -13.038], [2.352, 4.882, -13.002], [-3.24, 5.622, -10.724], [-4.799, 2.799, -10.7], [1.634, 2.741, -10.72], [-1.563, 2.871, -10.715], [3.191, 5.579, -10.695], [-0.016, 5.686, -10.706], [6.399, 5.646, -10.723], [-3.195, 3.771, -10.108], [3.229, 3.705, -10.11], [-1.698, 1.0, -10.116], [-6.486, 3.659, -10.12], [0.084, 3.794, -10.116], [1.618, 6.558, -10.088], [-1.656, 6.588, -10.113], [-3.226, 3.754, -8.094], [3.236, 3.733, -8.094], [-6.481, 3.723, -8.104], [0.022, 3.759, -8.102], [1.618, 6.554, -8.081], [-1.639, 0.957, -8.1], [-1.63, 6.562, -8.098], [-0.019, 0.017, -7.525], [-0.009, 5.628, -7.522], [3.235, 5.606, -7.522], [-1.602, 2.826, -7.525], [1.62, 2.792, -7.524], [-3.238, 5.62, -7.512], [-4.847, 2.817, -7.52], [-4.857, 2.81, -5.514], [-3.239, 5.613, -5.512], [-1.616, 2.811, -5.519], [-0.004, 5.615, -5.514], [-0.005, 0.006, -5.519], [1.618, 2.803, -5.519], [3.238, 5.61, -5.514], [-6.479, 3.74, -4.924], [3.236, 3.741, -4.923], [-3.236, 3.743, -4.923], [-1.621, 6.552, -4.922], [-1.623, 0.942, -4.924], [0.003, 3.745, -4.924], [1.619, 6.549, -4.925], [-6.478, 3.74, -2.929], [3.239, 3.74, -2.929], [-3.239, 3.74, -2.929], [-1.619, 6.545, -2.929], [-1.619, 0.935, -2.929], [0.0, 3.74, -2.929], [1.619, 6.545, -2.929], [-4.858, 2.805, -2.296], [-3.239, 5.61, -2.296], [-1.619, 2.805, -2.296], [0.0, 5.61, -2.296], [0.0, 0.0, -2.296], [1.619, 2.805, -2.296], [3.239, 5.61, -2.296], [-4.858, 2.805, -0.316], [-3.239, 5.61, -0.316], [-1.619, 2.805, -0.316], [0.0, 5.61, -0.316], [0.0, 0.0, -0.316], [1.619, 2.805, -0.316], [3.239, 5.61, -0.316], [-6.478, 3.74, 0.316], [3.239, 3.74, 0.316], [-3.239, 3.74, 0.316], [-1.619, 6.545, 0.316], [-1.619, 0.935, 0.316], [0.0, 3.74, 0.316], [1.619, 6.545, 0.316], [-6.478, 3.74, 2.296], [3.239, 3.74, 2.296], [-3.239, 3.74, 2.296], [-1.619, 6.545, 2.296], [-1.619, 0.935, 2.296], [0.0, 3.74, 2.296], [1.619, 6.545, 2.296], [-4.858, 2.805, 2.929], [-3.239, 5.61, 2.929], [-1.619, 2.805, 2.929], [0.0, 5.61, 2.929], [0.0, 0.0, 2.929], [1.619, 2.805, 2.929], [3.239, 5.61, 2.929], [-4.869, 2.802, 4.92], [-3.255, 5.598, 4.903], [-1.612, 2.801, 4.91], [-0.003, 5.613, 4.905], [0.008, -0.003, 4.906], [1.624, 2.795, 4.914], [3.233, 5.612, 4.911], [-6.486, 3.737, 5.554], [3.246, 3.739, 5.548], [-3.237, 3.738, 5.535], [-1.644, 6.535, 5.54], [-1.612, 0.925, 5.51], [0.008, 3.746, 5.498], [1.612, 6.542, 5.526], [-1.603, 6.523, 7.493], [0.026, 3.764, 7.485], [-1.593, 0.926, 7.491], [-3.215, 3.616, 7.504], [3.18, 3.819, 7.519], [-6.469, 3.767, 7.557], [1.597, 6.535, 7.527], [-1.557, 2.788, 8.054], [-4.866, 2.798, 8.093], [3.254, 5.663, 8.107], [-0.031, 5.613, 8.12], [1.622, 2.833, 8.119], [-1.599, 8.368, 8.168], [-3.301, 5.552, 8.242], [-1.296, 2.746, 10.087], [6.089, 5.337, 10.074], [-4.827, 2.734, 10.144], [-0.015, 5.624, 10.172], [3.229, 5.929, 10.189], [1.667, 3.076, 10.18], [-3.485, 5.388, 10.205], [-2.963, 3.608, 10.469], [1.53, 6.593, 10.633], [3.462, 4.055, 10.512], [-1.828, 6.326, 10.576], [-5.275, 4.475, 10.594], [-1.536, 0.992, 10.689], [0.096, 3.827, 10.706], [-3.473, 5.009, 13.369], [-6.49, 3.763, 13.433], [2.067, 4.178, 13.454], [-3.93, 1.781, 13.459], [-0.453, 6.178, 13.466], [5.076, 5.378, 13.466], [-0.937, 2.98, 13.482], [-4.609, 3.568, 15.002], [-1.68, 4.742, 15.02], [0.94, 2.68, 15.019], [3.924, 3.876, 15.031], [1.407, 5.914, 15.023], [-2.09, 1.5, 15.033], [-1.178, 7.918, 15.031], [3.23, 5.644, 16.811], [-2.323, 6.453, 16.814], [-0.241, 1.24, 16.808], [0.218, 4.446, 16.798], [-5.783, 2.049, 16.8], [2.765, 2.44, 16.812], [-2.789, 3.249, 16.809], [3.922, 3.911, 18.476], [-1.627, 4.716, 18.471], [-1.162, 7.921, 18.471], [0.914, 2.712, 18.472], [1.376, 5.916, 18.47], [-4.635, 3.515, 18.476], [-2.091, 1.511, 18.474], [2.072, 4.182, 20.178], [-3.474, 4.984, 20.182], [5.083, 5.383, 20.176], [-0.934, 2.979, 20.179], [-0.47, 6.184, 20.178], [-6.489, 3.782, 20.181], [-3.941, 1.771, 20.178], [3.924, 3.921, 21.888], [-1.618, 4.714, 21.889], [-1.164, 7.918, 21.889], [0.917, 2.723, 21.889], [1.376, 5.916, 21.89], [-4.633, 3.511, 21.882], [-2.089, 1.51, 21.888], [3.226, 5.656, 23.557], [-2.323, 6.444, 23.554], [-0.231, 1.244, 23.558], [0.226, 4.449, 23.585], [-5.79, 2.047, 23.54], [2.772, 2.442, 23.538], [-2.784, 3.246, 23.539]]}, "structure_relaxed_in_r2scan": {"lattice_angstrom": [[6.478, 5.61, 0.0], [-8.097, 2.805, 0.0], [0.232, 2.552, 39.928]], "species": ["Nb", "Nb", "Nb", "Nb", "Nb", "Nb", "Nb", "S", "S", "S", "S", "S", "S", "S", "Zn", "Zn", "Zn", "Zn", "Zn", "Zn", "Zn", "O", "O", "O", "O", "O", "O", "O", "Zn", "Zn", "Zn", "Zn", "Zn", "Zn", "Zn", "O", "O", "O", "O", "O", "O", "O", "Zn", "Zn", "Zn", "Zn", "Zn", "Zn", "Zn", "O", "O", "O", "O", "O", "O", "O", "Zn", "Zn", "Zn", "Zn", "Zn", "Zn", "Zn", "O", "O", "O", "O", "O", "O", "O", "Zn", "Zn", "Zn", "Zn", "Zn", "Zn", "Zn", "O", "O", "O", "O", "O", "O", "O", "Zn", "Zn", "Zn", "Zn", "Zn", "Zn", "Zn", "O", "O", "O", "O", "O", "O", "O", "Zn", "Zn", "Zn", "Zn", "Zn", "Zn", "Zn", "O", "O", "O", "O", "O", "O", "O", "Zn", "Zn", "Zn", "Zn", "Zn", "Zn", "Zn", "O", "O", "O", "O", "O", "O", "O", "Zn", "Zn", "Zn", "Zn", "Zn", "Zn", "Nb", "O", "O", "O", "O", "O", "O", "O", "S", "S", "S", "S", "S", "S", "S", "Nb", "Nb", "Nb", "Nb", "Nb", "Nb", "Nb", "S", "S", "S", "S", "S", "S", "S", "Nb", "Nb", "Nb", "Nb", "Nb", "Nb", "Nb", "S", "S", "S", "S", "S", "S", "S", "Nb", "Nb", "Nb", "Nb", "Nb", "Nb", "Nb", "S", "S", "S", "S", "S", "S", "S"], "cartesian_positions_angstrom": [[4.04, 4.777, -14.64], [-2.004, 2.006, -14.615], [1.599, 6.557, -14.558], [-4.536, 3.942, -14.645], [0.826, 0.064, -14.598], [-1.191, 5.387, -14.634], [1.098, 3.56, -14.604], [-1.084, 0.369, -13.026], [-3.264, 5.627, -13.252], [-0.193, 6.781, -12.903], [-3.768, 2.405, -12.93], [1.83, 1.721, -13.052], [-0.794, 3.575, -13.051], [2.324, 4.881, -12.919], [-3.24, 5.611, -10.882], [-4.807, 2.786, -10.69], [1.654, 2.726, -10.769], [-1.563, 2.874, -10.758], [3.199, 5.579, -10.685], [-0.007, 5.661, -10.692], [6.396, 5.622, -10.744], [-3.195, 3.783, -10.134], [3.254, 3.685, -10.131], [-1.69, 1.005, -10.115], [-6.495, 3.647, -10.121], [0.097, 3.768, -10.123], [1.621, 6.546, -10.054], [-1.678, 6.558, -10.128], [-3.22, 3.76, -8.137], [3.247, 3.716, -8.136], [-6.482, 3.717, -8.121], [0.027, 3.747, -8.124], [1.62, 6.546, -8.07], [-1.637, 0.955, -8.117], [-1.644, 6.549, -8.133], [-0.018, 0.004, -7.522], [-0.019, 5.618, -7.516], [3.242, 5.588, -7.515], [-1.604, 2.823, -7.521], [1.628, 2.786, -7.52], [-3.239, 5.61, -7.497], [-4.839, 2.819, -7.516], [-4.852, 2.811, -5.522], [-3.238, 5.61, -5.515], [-1.615, 2.81, -5.528], [-0.006, 5.612, -5.522], [-0.004, 0.002, -5.529], [1.622, 2.801, -5.528], [3.242, 5.603, -5.521], [-6.478, 3.736, -4.919], [3.236, 3.737, -4.913], [-3.233, 3.74, -4.914], [-1.62, 6.55, -4.914], [-1.621, 0.94, -4.92], [0.005, 3.741, -4.919], [1.62, 6.546, -4.924], [-6.478, 3.74, -2.929], [3.239, 3.74, -2.929], [-3.239, 3.74, -2.929], [-1.619, 6.545, -2.929], [-1.619, 0.935, -2.929], [0.0, 3.74, -2.929], [1.619, 6.545, -2.929], [-4.858, 2.805, -2.296], [-3.239, 5.61, -2.296], [-1.619, 2.805, -2.296], [0.0, 5.61, -2.296], [0.0, 0.0, -2.296], [1.619, 2.805, -2.296], [3.239, 5.61, -2.296], [-4.858, 2.805, -0.316], [-3.239, 5.61, -0.316], [-1.619, 2.805, -0.316], [0.0, 5.61, -0.316], [0.0, 0.0, -0.316], [1.619, 2.805, -0.316], [3.239, 5.61, -0.316], [-6.478, 3.74, 0.316], [3.239, 3.74, 0.316], [-3.239, 3.74, 0.316], [-1.619, 6.545, 0.316], [-1.619, 0.935, 0.316], [0.0, 3.74, 0.316], [1.619, 6.545, 0.316], [-6.478, 3.74, 2.296], [3.239, 3.74, 2.296], [-3.239, 3.74, 2.296], [-1.619, 6.545, 2.296], [-1.619, 0.935, 2.296], [0.0, 3.74, 2.296], [1.619, 6.545, 2.296], [-4.858, 2.805, 2.929], [-3.239, 5.61, 2.929], [-1.619, 2.805, 2.929], [0.0, 5.61, 2.929], [0.0, 0.0, 2.929], [1.619, 2.805, 2.929], [3.239, 5.61, 2.929], [-4.868, 2.806, 4.927], [-3.249, 5.605, 4.905], [-1.606, 2.805, 4.915], [0.003, 5.619, 4.913], [0.014, 0.005, 4.914], [1.626, 2.8, 4.921], [3.238, 5.622, 4.92], [-6.48, 3.743, 5.552], [3.25, 3.744, 5.536], [-3.234, 3.743, 5.521], [-1.638, 6.541, 5.531], [-1.607, 0.932, 5.51], [0.01, 3.751, 5.495], [1.616, 6.546, 5.524], [-1.592, 6.538, 7.488], [0.027, 3.769, 7.492], [-1.584, 0.942, 7.501], [-3.214, 3.619, 7.49], [3.178, 3.829, 7.508], [-6.452, 3.782, 7.57], [1.603, 6.544, 7.54], [-1.56, 2.803, 8.063], [-4.855, 2.803, 8.098], [3.264, 5.666, 8.104], [-0.026, 5.619, 8.116], [1.625, 2.847, 8.118], [-1.59, 8.381, 8.16], [-3.293, 5.56, 8.224], [-1.304, 2.777, 10.11], [6.122, 5.362, 10.071], [-4.813, 2.744, 10.171], [-0.006, 5.629, 10.178], [3.252, 5.932, 10.191], [1.674, 3.085, 10.197], [-3.464, 5.412, 10.177], [-2.962, 3.645, 10.532], [1.548, 6.595, 10.632], [3.479, 4.054, 10.544], [-1.812, 6.352, 10.579], [-5.259, 4.49, 10.589], [-1.515, 1.006, 10.692], [0.106, 3.837, 10.732], [-3.496, 4.982, 13.567], [-6.496, 3.761, 13.566], [2.06, 4.168, 13.562], [-3.945, 1.763, 13.566], [-0.476, 6.167, 13.558], [5.074, 5.363, 13.589], [-0.954, 2.95, 13.558], [-4.649, 3.493, 15.145], [-1.632, 4.694, 15.133], [0.879, 2.708, 15.132], [3.889, 3.907, 15.156], [1.352, 5.908, 15.143], [-2.127, 1.49, 15.154], [-1.162, 7.9, 15.152], [3.213, 5.642, 16.876], [-2.354, 6.431, 16.872], [-0.255, 1.22, 16.873], [0.209, 4.44, 16.842], [-5.785, 2.019, 16.884], [2.741, 2.414, 16.88], [-2.795, 3.254, 16.891], [3.885, 3.905, 18.521], [-1.572, 4.734, 18.526], [-1.18, 7.886, 18.517], [0.864, 2.746, 18.515], [1.36, 5.856, 18.521], [-4.645, 3.488, 18.547], [-2.084, 1.521, 18.525], [2.046, 4.146, 20.223], [-3.464, 4.99, 20.232], [5.062, 5.37, 20.183], [-0.967, 2.982, 20.207], [-0.469, 6.216, 20.232], [-6.547, 3.794, 20.182], [-3.947, 1.731, 20.228], [3.887, 3.953, 21.881], [-1.522, 4.7, 21.886], [-1.217, 7.971, 21.902], [0.862, 2.689, 21.881], [1.353, 5.851, 21.887], [-4.732, 3.494, 21.857], [-2.023, 1.473, 21.882], [3.22, 5.645, 23.639], [-2.327, 6.435, 23.624], [-0.249, 1.241, 23.649], [0.234, 4.429, 23.677], [-5.788, 2.039, 23.486], [2.754, 2.398, 23.484], [-2.825, 3.255, 23.443]]}}], "notes_on_the_results": {"notes": ["in cell 2 one or more of the contact's atoms have at least four O neighbours, as in their oxide, which the mixed layer's thickness can miss; the barrier is that of this reacted interface", "at electron barriers under 0.37 eV the Fermi level is inside r²SCAN's own conduction band, whose electrons may hold the barrier up", "a negative interface energy may mean that the two crystals gain by reacting, or may come from where a free chemical potential was put in its range. The barrier is that of the arrangements found, and another search could give a different one", "the search could add or remove atoms at the chemical potentials given, as if from a reservoir, and the interface energy includes what that gained; had the two crystals been their only source, with pure elements left over, the same cells would give 0.81 J/m², or less if those elements reacted in turn"]}, "run_times": ["structure search with the learned potential PET-MAD, 2 runs (88 to 189 atoms): 463 to 1,009 s each on 16 vCPUs (AMD EPYC).", "r²SCAN relaxation in our DFT code, 2 runs (88 to 189 atoms): 300 to 564 s each on 16 vCPUs (Intel Xeon).", "r²SCAN single point in our DFT code (88 atoms): 339 s on 16 vCPUs (Intel Xeon).", "r²SCAN single point in our DFT code (189 atoms): 311 s on 16 vCPUs (AMD EPYC)."]}